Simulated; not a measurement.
{"formula": "NiRh2IrAl4", "space_group": "R-3m", "property": "magnetic ground state among collinear orders", "method": {"name": "r²SCAN", "program": "dft", "known_error": "On metals of V to Ni other than oxides and halides in our tests, it told rightly whether a magnet has a net moment or is an antiferromagnet in 82 of 96, made strong magnets' net moments 14% too large on average, and gave moments to 13 of 22 that have no magnetic order. Its competing phases and elements may have used any of our builds. Put on one zero, their energies agreed within 0.13 meV per atom in nine of ten, but about one magnetic run in fifty ended in another state."}, "notes": ["The moments are spins alone, and a site's is that within a sphere whose radius is about 0.4 of its atom's shortest bond.", "The values with spin–orbit coupling rest on a further run, with no atom moved and the spins started along c. All the others leave it out.", "The polarisation is averaged over about 0.1 eV.", "Moments that are too large can reverse the polarisation's sign, as they do in iron.", "In our tests r²SCAN made most magnetic metals' net moments too large, a few by over half. A weak moment can be several times too large, and even a large one may not be real."], "caution": "Some of these results are doubtful; see the notes after them.", "structure": {"cell": {"a": 4.19, "c": 20.545}, "sites": [["Ni", "3a", 0, 0, 0], ["Rh", "6c", 0, 0, 0.2507], ["Ir", "3b", 0, 0, 0.5], ["Al", "6c", 0, 0, 0.1234], ["Al", "6c", 0, 0, 0.3736]], "relaxed_in": "r²SCAN", "starting_structure": "a calculated one from the Alexandria database"}, "values": {"magnetic_order": "ferromagnetic", "kind_of_order_is_decided_in_this_method": true, "net_moment_μB_per_formula_unit": 1.14, "magnetisation_T": 0.13, "site_moments_μB": {"Ni": 0.52, "Rh": 0.24, "Ir": 0.1}, "spin_polarisation_at_fermi_level_percent": 17, "with_spin_orbit": {"sizes_of_spin_moments_μB": {"Ni": 0.51, "Rh": 0.23}, "net_spin_moment_μB_per_formula_unit": 1.09}, "without_it_on_the_same_k_points": {"sizes_of_spin_moments_μB": {"Ni": 0.51, "Rh": 0.23}, "net_spin_moment_μB_per_formula_unit": 1.09}, "list_of_orders": [{"order": "parallel spins", "energy_meV_per_magnetic_atom": 0}, {"order": "spins opposed in none of the Ni–Ni pairs at 4.19 Å, all of the Rh–Rh pairs at 4.22 Å and half of the Ni–Ni pairs at 7.26 Å", "energy_meV_per_magnetic_atom": 6.8}, {"order": "spins opposed in 1/3 of the Ni–Ni pairs at 4.19 Å, all of the Rh–Rh pairs at 4.22 Å and 2/3 of the Ni–Ni pairs at 7.26 Å (0.2 μB on only half of the Rh)", "energy_meV_per_magnetic_atom": 31}]}, "ground_state": {"method": "r²SCAN", "program": "dft", "energy_above_hull_meV_per_atom": 39}, "notes_on_the_results": {"notes": ["By their coarse meshes of k-points, the list's energies can be several meV off.", "This is the lowest state found from 12 collinear starts. The list's distances and energies, per Ni, are from rougher runs with fewer k-points, on the structure relaxed from parallel spins. With the full k-points, and relaxed only where that promised a gain, the best other state lies 9.5 meV per Ni higher. The list leaves out further states, from +37 up."]}}